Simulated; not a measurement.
{"series": "Permittivity and gap: rutile TiO₂ with 2 M for Ti and 1 O vacancy in 16 formula units, in the lowest arrangement found, stress-free", "what_changes": "M", "about": "These values are gathered from the members' own records, and the series may have further members that aren't given here. A pair of members is compared in the methods that have both. The methods disagree on it if two put it in opposite orders, each by more than any stated margin, and it's otherwise too close to tell if one is within that margin. Signs are counted likewise. A percentage is null where the mean size is within the margin. Agreement between methods doesn't show that they're right.", "quantities": [{"quantity": "1000 over the mean static permittivity", "methods_and_checks": ["DFT in VASP at 0 K, in small ordered cells, from structures that the learned potential PET-MAD proposed. Each functional has its own relaxations. A ferroelectric cell's permittivity is that of one frozen domain. So a dopant or strain that makes it more polar can lower it here, and yet raise it at room temperature, by bringing the Curie point nearer. No such permittivity has a check against measurements. Of the checks against measurements that bear on such cells, r²SCAN+rVV10 passed 1 and missed 3, as the members' records say. It missed the check of changes with doping and alloying. A doped cell is one arrangement in one shape of cell, either of which can decide the sign of a change. Undoped rutile TiO₂ is much too soft here. Its permittivity in r²SCAN+rVV10 is about 270 along a and 440 along c, against a measured 90 and 167 at room temperature, and 115 and 251 at 4 K (Samara and Peercy). So it probably turns polar too readily with strain or dopants. In PBEsol even the stress-free crystal distorts, by its vibration at (½, ½, ¼), which the real one doesn't."], "members": [{"member": "Al", "note": "By formal charges, its ions' shifts give a polarisation in µC/cm² of 7.5 in r²SCAN+rVV10, 10.4 in PBEsol and 7.9 in the LDA. Its own record lists a doubt.", "r²SCAN+rVV10": 2.6, "PBEsol": 5.8, "LDA": 5.0}, {"member": "B", "note": "By formal charges, its ions' shifts give a polarisation in µC/cm² of 26.9 in r²SCAN+rVV10, 27.1 in PBEsol and 27.1 in the LDA. Its own record lists a doubt.", "r²SCAN+rVV10": 12.6, "PBEsol": 10.9, "LDA": 13.9}, {"member": "Bi", "note": "By formal charges, its ions' shifts give a polarisation in µC/cm² of 7.5 in r²SCAN+rVV10, 9.5 in PBEsol and 5.8 in the LDA. Its own record lists a doubt.", "r²SCAN+rVV10": 5.1, "PBEsol": 5.7, "LDA": 5.3}, {"member": "Dy", "note": "As the cell repeats, its added Dy atoms form endless rows of sites under 4.7 Å apart. By formal charges, its ions' shifts give a polarisation in µC/cm² of 11.8 in r²SCAN+rVV10, 13.1 in PBEsol and 10.1 in the LDA. Its own record lists a doubt.", "r²SCAN+rVV10": 11.9, "PBEsol": 11.7, "LDA": 10.4}, {"member": "Er", "note": "As the cell repeats, its added Er atoms form endless rows of sites under 4.7 Å apart. By formal charges, its ions' shifts give a polarisation in µC/cm² of 11.2 in r²SCAN+rVV10, 12.6 in PBEsol and 9.7 in the LDA. Its own record lists a doubt.", "r²SCAN+rVV10": 11.0, "PBEsol": 11.0, "LDA": 10.0}, {"member": "Ga", "note": "By formal charges, its ions' shifts give a polarisation in µC/cm² of 4.6 in r²SCAN+rVV10, 9.5 in PBEsol and 3.7 in the LDA. Its own record lists a doubt.", "r²SCAN+rVV10": 3.9, "PBEsol": 5.5, "LDA": 5.2}, {"member": "Gd", "note": "As the cell repeats, its added Gd atoms form endless rows of sites under 4.7 Å apart. By formal charges, its ions' shifts give a polarisation in µC/cm² of 12.4 in r²SCAN+rVV10, 13.7 in PBEsol and 10.6 in the LDA. Its own record lists a doubt.", "r²SCAN+rVV10": 12.4, "PBEsol": 12.3, "LDA": 11.4}, {"member": "In", "note": "As the cell repeats, its added In atoms form endless rows of sites under 4.7 Å apart. By formal charges, its ions' shifts give a polarisation in µC/cm² of 9.4 in r²SCAN+rVV10, 11 in PBEsol and 8.2 in the LDA. Its own record lists a doubt.", "r²SCAN+rVV10": 11.3, "PBEsol": 10.7, "LDA": 11.0}, {"member": "La", "note": "As the cell repeats, its added La atoms form endless rows of sites under 4.7 Å apart, with the arrangement that is lowest in PBEsol. By formal charges, its ions' shifts give a polarisation in µC/cm² of 23.5 in r²SCAN+rVV10, 6.8 in PBEsol and 23.2 in the LDA. The rutile cell ends in another form in PBEsol than in r²SCAN+rVV10 and the LDA, so their values are for different structures, in which some distances differ by about 1.1 Å or more, even at one volume. Its own record lists a doubt.", "r²SCAN+rVV10": 19.4, "PBEsol": 8.9, "LDA": 19.7}, {"member": "Lu", "note": "As the cell repeats, its added Lu atoms form endless rows of sites under 4.7 Å apart. By formal charges, its ions' shifts give a polarisation in µC/cm² of 10.3 in r²SCAN+rVV10, 11.8 in PBEsol and 9.1 in the LDA. Its own record lists a doubt.", "r²SCAN+rVV10": 9.1, "PBEsol": 9.1, "LDA": 8.2}, {"member": "Nd", "note": "As the cell repeats, its added Nd atoms form endless rows of sites under 4.7 Å apart. By formal charges, its ions' shifts give a polarisation in µC/cm² of 11.3 in r²SCAN+rVV10, 12.5 in PBEsol and 9.9 in the LDA. Its own record lists a doubt.", "r²SCAN+rVV10": 14.7, "PBEsol": 14.8, "LDA": 13.7}, {"member": "Sc", "note": "As the cell repeats, its added Sc atoms form endless rows of sites under 4.7 Å apart. By formal charges, its ions' shifts give a polarisation in µC/cm² of 8.1 in r²SCAN+rVV10, 9.7 in PBEsol and 6.6 in the LDA. Its own record lists a doubt.", "r²SCAN+rVV10": 6.6, "PBEsol": 5.9, "LDA": 5.3}, {"member": "Y", "note": "As the cell repeats, its added Y atoms form endless rows of sites under 4.7 Å apart. By formal charges, its ions' shifts give a polarisation in µC/cm² of 11.9 in r²SCAN+rVV10, 13.3 in PBEsol and 10.4 in the LDA. Its own record lists a doubt.", "r²SCAN+rVV10": 11.8, "PBEsol": 11.6, "LDA": 10.6}], "agreement": {"margin": 0.4, "all methods": {"on_each_member's_sign": {"agree": 13, "disagree": 0}, "on_each_pair's_order": {"agree": 52, "disagree": 11, "too_close_to_tell": 15}}, "PBEsol against r²SCAN+rVV10": {"on_each_member's_sign": {"agree": 13, "disagree": 0}, "on_each_pair's_order": {"agree": 57, "disagree": 9, "too_close_to_tell": 12}, "mean_difference": -0.654, "mean_absolute_difference_as_percent_of_the_mean_size": 14.7, "mean_absolute_difference_in_changes_between_members_as_percent_of_their_mean_size": 51.1}, "LDA against r²SCAN+rVV10": {"on_each_member's_sign": {"agree": 13, "disagree": 0}, "on_each_pair's_order": {"agree": 64, "disagree": 1, "too_close_to_tell": 13}, "mean_difference": -0.208, "mean_absolute_difference_as_percent_of_the_mean_size": 10.3, "mean_absolute_difference_in_changes_between_members_as_percent_of_their_mean_size": 25.6}}}, {"quantity": "the permittivity between fields of ±1 MV/cm along the most polarisable axis", "methods_and_checks": ["DFT in VASP at 0 K, in small ordered cells, from structures that the learned potential PET-MAD proposed. Each functional has its own relaxations. Of the checks against measurements that bear on such cells, r²SCAN+rVV10 passed none and missed 1, as the members' records say. A doped cell is one arrangement in one shape of cell, either of which can decide the sign of a change."], "members": [{"member": "Al", "note": "The field switches it in PBEsol. Its own record lists a doubt.", "r²SCAN+rVV10": 218.0, "PBEsol": 271.0, "LDA": 206.0}, {"member": "B", "note": "Its own record lists a doubt.", "r²SCAN+rVV10": 81.8, "PBEsol": 98.5, "LDA": 79.0}, {"member": "Bi", "note": "The field switches it in every functional. Its own record lists a doubt.", "r²SCAN+rVV10": 314.0, "PBEsol": 361.0, "LDA": 291.0}, {"member": "Dy", "note": "As the cell repeats, its added Dy atoms form endless rows of sites under 4.7 Å apart. The field switches it in the LDA. Its own record lists a doubt.", "r²SCAN+rVV10": 194.0, "PBEsol": 207.0, "LDA": 189.0}, {"member": "Er", "note": "As the cell repeats, its added Er atoms form endless rows of sites under 4.7 Å apart. The field switches it in the LDA. Its own record lists a doubt.", "r²SCAN+rVV10": 194.0, "PBEsol": 207.0, "LDA": 189.0}, {"member": "Ga", "note": "The field switches it in r²SCAN+rVV10 and PBEsol. Its own record lists a doubt.", "r²SCAN+rVV10": 233.0, "PBEsol": 289.0, "LDA": 212.0}, {"member": "Gd", "note": "As the cell repeats, its added Gd atoms form endless rows of sites under 4.7 Å apart. The field switches it in the LDA. Its own record lists a doubt.", "r²SCAN+rVV10": 201.0, "PBEsol": 208.0, "LDA": 193.0}, {"member": "In", "note": "As the cell repeats, its added In atoms form endless rows of sites under 4.7 Å apart. Its own record lists a doubt.", "r²SCAN+rVV10": 142.0, "PBEsol": 154.0, "LDA": 154.0}, {"member": "La", "note": "As the cell repeats, its added La atoms form endless rows of sites under 4.7 Å apart, with the arrangement that is lowest in PBEsol. The rutile cell ends in another form in PBEsol than in r²SCAN+rVV10 and the LDA, so their values are for different structures, in which some distances differ by about 1.1 Å or more, even at one volume. Its own record lists a doubt.", "r²SCAN+rVV10": 54.8, "PBEsol": 130.0, "LDA": 51.9}, {"member": "Lu", "note": "As the cell repeats, its added Lu atoms form endless rows of sites under 4.7 Å apart. The field switches it in PBEsol. Its own record lists a doubt.", "r²SCAN+rVV10": 195.0, "PBEsol": 220.0, "LDA": 213.0}, {"member": "Nd", "note": "As the cell repeats, its added Nd atoms form endless rows of sites under 4.7 Å apart. Its own record lists a doubt.", "r²SCAN+rVV10": 122.0, "PBEsol": 134.0, "LDA": 122.0}, {"member": "Sc", "note": "As the cell repeats, its added Sc atoms form endless rows of sites under 4.7 Å apart. Its own record lists a doubt.", "r²SCAN+rVV10": 207.0, "PBEsol": 252.0, "LDA": 217.0}, {"member": "Y", "note": "As the cell repeats, its added Y atoms form endless rows of sites under 4.7 Å apart. The field switches it in the LDA. Its own record lists a doubt.", "r²SCAN+rVV10": 195.0, "PBEsol": 206.0, "LDA": 192.0}], "agreement": {"margin": 8.7, "all methods": {"on_each_member's_sign": {"agree": 13, "disagree": 0}, "on_each_pair's_order": {"agree": 59, "disagree": 2, "too_close_to_tell": 17}}, "PBEsol against r²SCAN+rVV10": {"on_each_member's_sign": {"agree": 13, "disagree": 0}, "on_each_pair's_order": {"agree": 65, "disagree": 1, "too_close_to_tell": 12}, "mean_difference": 29.7, "mean_absolute_difference_as_percent_of_the_mean_size": 16.4, "mean_absolute_difference_in_changes_between_members_as_percent_of_their_mean_size": 33.7}, "LDA against r²SCAN+rVV10": {"on_each_member's_sign": {"agree": 13, "disagree": 0}, "on_each_pair's_order": {"agree": 61, "disagree": 1, "too_close_to_tell": 16}, "mean_difference": -3.28, "mean_absolute_difference_as_percent_of_the_mean_size": 5.2, "mean_absolute_difference_in_changes_between_members_as_percent_of_their_mean_size": 18.2}}}, {"quantity": "the gap, in eV", "methods_and_checks": ["DFT in VASP at 0 K, in small ordered cells, from structures that the learned potential PET-MAD proposed. Each functional has its own relaxations, but for the hybrids and any G₀W₀, which are on the r²SCAN+rVV10 structures. Of the checks against measurements that bear on such cells, HSE06 passed 1 and missed none, as the members' records say. A doped cell is one arrangement in one shape of cell, either of which can decide the sign of a change."], "members": [{"member": "Al", "note": "Its own record lists a doubt.", "r²SCAN+rVV10": 2.31, "PBEsol": 2.01, "LDA": 1.93, "HSE06": 3.51, "dielectric-dependent hybrid": 3.3}, {"member": "B", "note": "Its own record lists a doubt.", "r²SCAN+rVV10": 2.5, "PBEsol": 2.12, "LDA": 2.1, "HSE06": 3.7, "dielectric-dependent hybrid": 3.5}, {"member": "Bi", "note": "Its own record lists a doubt.", "r²SCAN+rVV10": 2.16, "PBEsol": 1.96, "LDA": 1.84, "HSE06": 3.03, "dielectric-dependent hybrid": 2.87}, {"member": "Dy", "note": "As the cell repeats, its added Dy atoms form endless rows of sites under 4.7 Å apart. Its own record lists a doubt.", "r²SCAN+rVV10": 2.52, "PBEsol": 2.16, "LDA": 2.12, "HSE06": 3.72, "dielectric-dependent hybrid": 3.55}, {"member": "Er", "note": "As the cell repeats, its added Er atoms form endless rows of sites under 4.7 Å apart. Its own record lists a doubt.", "r²SCAN+rVV10": 2.5, "PBEsol": 2.15, "LDA": 2.11, "HSE06": 3.71, "dielectric-dependent hybrid": 3.54}, {"member": "Ga", "note": "Its own record lists a doubt.", "r²SCAN+rVV10": 2.35, "PBEsol": 2.01, "LDA": 1.94, "HSE06": 3.53, "dielectric-dependent hybrid": 3.28}, {"member": "Gd", "note": "As the cell repeats, its added Gd atoms form endless rows of sites under 4.7 Å apart. Its own record lists a doubt.", "r²SCAN+rVV10": 2.52, "PBEsol": 2.17, "LDA": 2.13, "HSE06": 3.73, "dielectric-dependent hybrid": 3.57}, {"member": "In", "note": "As the cell repeats, its added In atoms form endless rows of sites under 4.7 Å apart. Its own record lists a doubt.", "r²SCAN+rVV10": 2.47, "PBEsol": 2.11, "LDA": 2.07, "HSE06": 3.69, "dielectric-dependent hybrid": 3.48}, {"member": "La", "note": "As the cell repeats, its added La atoms form endless rows of sites under 4.7 Å apart, with the arrangement that is lowest in PBEsol. The rutile cell ends in another form in PBEsol than in r²SCAN+rVV10 and the LDA, so their values are for different structures, in which some distances differ by about 1.1 Å or more, even at one volume. Its own record lists a doubt.", "r²SCAN+rVV10": 2.7, "PBEsol": 2.21, "LDA": 2.28, "HSE06": 3.89, "dielectric-dependent hybrid": 3.73}, {"member": "Lu", "note": "As the cell repeats, its added Lu atoms form endless rows of sites under 4.7 Å apart. Its own record lists a doubt.", "r²SCAN+rVV10": 2.48, "PBEsol": 2.12, "LDA": 2.09, "HSE06": 3.69, "dielectric-dependent hybrid": 3.51}, {"member": "Nd", "note": "As the cell repeats, its added Nd atoms form endless rows of sites under 4.7 Å apart. Its own record lists a doubt.", "r²SCAN+rVV10": 2.54, "PBEsol": 2.19, "LDA": 2.14, "HSE06": 3.73, "dielectric-dependent hybrid": 3.59}, {"member": "Sc", "note": "As the cell repeats, its added Sc atoms form endless rows of sites under 4.7 Å apart. Its own record lists a doubt.", "r²SCAN+rVV10": 2.43, "PBEsol": 2.08, "LDA": 2.05, "HSE06": 3.65, "dielectric-dependent hybrid": 3.42}, {"member": "Y", "note": "As the cell repeats, its added Y atoms form endless rows of sites under 4.7 Å apart. Its own record lists a doubt.", "r²SCAN+rVV10": 2.51, "PBEsol": 2.15, "LDA": 2.11, "HSE06": 3.72, "dielectric-dependent hybrid": 3.55}], "agreement": {"margin": 0.02, "all methods": {"on_each_member's_sign": {"agree": 13, "disagree": 0}, "on_each_pair's_order": {"agree": 55, "disagree": 0, "too_close_to_tell": 23}}, "PBEsol against r²SCAN+rVV10": {"on_each_member's_sign": {"agree": 13, "disagree": 0}, "on_each_pair's_order": {"agree": 60, "disagree": 0, "too_close_to_tell": 18}, "mean_difference": -0.35, "mean_absolute_difference_as_percent_of_the_mean_size": 14.2, "mean_absolute_difference_in_changes_between_members_as_percent_of_their_mean_size": 41.9}, "LDA against r²SCAN+rVV10": {"on_each_member's_sign": {"agree": 13, "disagree": 0}, "on_each_pair's_order": {"agree": 60, "disagree": 0, "too_close_to_tell": 18}, "mean_difference": -0.391, "mean_absolute_difference_as_percent_of_the_mean_size": 15.9, "mean_absolute_difference_in_changes_between_members_as_percent_of_their_mean_size": 16.4}, "HSE06 against r²SCAN+rVV10": {"on_each_member's_sign": {"agree": 13, "disagree": 0}, "on_each_pair's_order": {"agree": 58, "disagree": 0, "too_close_to_tell": 20}, "mean_difference": 1.18, "mean_absolute_difference_as_percent_of_the_mean_size": 47.9, "mean_absolute_difference_in_changes_between_members_as_percent_of_their_mean_size": 45.4}, "dielectric-dependent hybrid against r²SCAN+rVV10": {"on_each_member's_sign": {"agree": 13, "disagree": 0}, "on_each_pair's_order": {"agree": 61, "disagree": 0, "too_close_to_tell": 17}, "mean_difference": 0.992, "mean_absolute_difference_as_percent_of_the_mean_size": 40.3, "mean_absolute_difference_in_changes_between_members_as_percent_of_their_mean_size": 56.4}}}]}